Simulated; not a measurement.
{"formula": "FePd4", "space_group": "I4/m", "property": "magnetic ground state among collinear orders", "method": {"name": "r²SCAN", "program": "dft", "known_error": "On metals of V to Ni other than oxides and halides in our tests, it told rightly whether a magnet has a net moment or is an antiferromagnet in 82 of 96, made strong magnets' net moments 14% too large on average, and gave moments to 13 of 22 that have no magnetic order. Its competing phases and elements may have used one too. Put on one zero, their energies agreed within 0.13 meV per atom in nine of ten, but about one magnetic run in fifty ended in another state."}, "notes": ["The moments are spins alone, and a site's is that within a sphere whose radius is about 0.4 of its atom's shortest bond.", "Moments that are too large can reverse the polarisation's sign, as they do in iron.", "r²SCAN puts the magnetic metals Cr, Fe and Co too low in energy beside many of their compounds, so one that has been made can seem unstable, most of all where that element is among its competing phases.", "In our tests r²SCAN made most magnetic metals' net moments too large, a few by over half. A weak moment can be several times too large, and even a large one may not be real."], "caution": "Some of these results are doubtful; see the notes after them.", "values": {"magnetic_order": "ferromagnetic", "kind_of_order_is_decided_in_this_method": true, "net_moment_μB_per_formula_unit": 4.58, "magnetisation_T": 0.74, "site_moments_μB": {"Fe": 3.56, "Pd": 0.29}, "spin_polarisation_at_fermi_level_percent": -75, "list_of_orders": [{"order": "parallel spins", "energy_meV_per_magnetic_atom": 0}, {"order": "spins opposed in none of the Fe–Fe pairs at 3.87 Å, 1/4 at 4.74 Å and half at 6.12 Å", "energy_meV_per_magnetic_atom": 15.4}, {"order": "spins opposed in none of the Fe–Fe pairs at 3.87 Å, half at 4.74 Å and all at 6.12 Å", "energy_meV_per_magnetic_atom": 44}, {"order": "spins opposed in none of the Fe–Fe pairs at 3.87 Å, all at 4.74 Å and none at 6.12 Å", "energy_meV_per_magnetic_atom": 78}, {"order": "spins opposed in all of the Fe–Fe pairs at 3.87 Å, half at 4.74 Å and none at 6.12 Å", "energy_meV_per_magnetic_atom": 88}]}, "structure": {"cell": {"a": 6.123, "c": 3.874}, "sites": [["Fe", "2a", 0, 0, 0], ["Pd", "8h", 0.2029, 0.3989, 0]], "relaxed_in": "r²SCAN", "starting_structure": "a calculated one, made by putting other elements into a structure from the Materials Project or the Crystallography Open Database and relaxing it with the learned potential PET-OMat"}, "ground_state": {"method": "r²SCAN", "program": "dft", "energy_above_hull_meV_per_atom": 26}, "notes_on_the_results": {"notes": ["By their coarse meshes of k-points, the list's energies can be several meV off.", "The polarisation is averaged over about 0.1 eV, and is negative since it favours the minority spin.", "This is the lowest state found from eight collinear starts. The list's distances and energies, per Fe, are from rougher runs with fewer k-points, on the structure relaxed from parallel spins. With the two compared states relaxed and with the full k-points, the best other state lies 14.9 meV per Fe higher. The best other state turns over less often than the simplest orders do, as with two layers up and two down. Against parallel spins, one of the simplest lies at +47 meV per Fe with the full k-points, and any that had only a rougher run may lie lower. The list leaves out further states, from +92 up."]}}